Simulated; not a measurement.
{"formula": "C6H10CuN2O6S", "space_group": "P-1", "property": "band gap", "method": {"name": "HSE06, without phonons or spin–orbit coupling", "program": "dft", "known_error": "In our tests on nine magnetic oxides of copper, HSE06's gap was always wider than the measured one, by 1.4 eV on average."}, "notes": ["Excitations within a partly filled d shell can absorb light far below this gap.", "Coordinates of k are in the reciprocal axes of the conventional cell.", "The remaining notes are on the crystal's structure and ground state.", "r²SCAN binds monovalent Cu in oxides too weakly against divalent Cu and the metal, by about 0.1 eV for each Cu atom in our test against measurement. So it makes Cu₂O unstable against CuO and Cu, though the real one is stable.", "r²SCAN+rVV10 can choose the wrong magnetic order, or give one to a crystal that really has none."], "structure": {"cell": {"a": 6.384, "b": 7.17, "c": 12.41, "alpha": 82.41, "beta": 79.81, "gamma": 66.75}, "sites": [["N", "2i", 0.0509, 0.2713, 0.0431], ["N", "2i", 0.2038, 0.6445, 0.0851], ["H", "2i", 0.0736, 1.0157, 0.7469], ["H", "2i", 0.0842, 0.6179, 0.1458], ["H", "2i", 0.1752, 0.2989, -0.0152], ["H", "2i", 0.1865, 0.2195, 0.1912], ["H", "2i", 0.191, 0.7489, 0.7348], ["H", "2i", 0.2446, -0.0029, 0.1237], ["H", "2i", 0.2615, 0.8739, 0.4583], ["H", "2i", 0.3536, 0.6466, 0.1038], ["H", "2i", 0.4812, 0.3676, 0.7162], ["H", "2i", 0.5308, 0.1171, 0.3819], ["Cu", "2i", 0.0627, 0.4461, 0.5952], ["C", "2i", 0.115, 0.1469, 0.1437], ["C", "2i", 0.1056, 0.8682, 0.7917], ["C", "2i", 0.1383, 0.7235, 0.9892], ["C", "2i", 0.1832, 0.7597, 0.4696], ["C", "2i", 0.3486, 0.3502, 0.783], ["C", "2i", 0.3695, 0.2351, 0.4164], ["O", "2i", 0.0892, 0.7489, 0.391], ["O", "2i", 0.1612, 0.3647, 0.7558], ["O", "2i", 0.1994, 0.6543, 0.5594], ["O", "2i", 0.236, 0.3445, 0.3496], ["O", "2i", 0.3391, 0.2424, 0.519], ["O", "2i", 0.3958, 0.3189, 0.8792], ["S", "2i", 0.2949, 0.8353, 0.893]], "relaxed_in": "r²SCAN+rVV10", "starting_structure": "a measured one from the Crystallography Open Database"}, "values": {"band_gap_eV": 3.59, "gap_type": "indirect", "valence_top_at": "zone-boundary point k = (0.5, 0.5, 0)", "conduction_bottom_at": "zone-boundary point k = (0, 0.5, 0.5)", "least_direct_gap_eV": 3.65, "least_direct_gap_at": "zone-boundary point k = (0, 0.5, 0)", "sizes_of_the_largest_moments_within_atomic_spheres_μB": {"Cu": 0.76}}, "ground_state": {"method": "r²SCAN+rVV10", "program": "dft", "energy_above_hull_meV_per_atom": 202, "band_gap_eV": 1.49, "magnetic_order": "antiferromagnetic"}, "notes_on_the_results": {"notes": ["The remaining notes are on the crystal's structure and ground state.", "Its volume ends 7% smaller than in the measured structure from which it began. The calculation leaves out thermal and zero-point expansion."]}, "run_times": {"this_property": ["HSE06 single point with band energies (52 atoms, 18 k-points, bands at 6 k-points, spin-polarised): 2.2 min on 32 vCPUs (Intel Xeon)."]}}